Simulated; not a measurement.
{"formula": "HgC2NH8Br3", "space_group": "P2_1/m", "property": "relaxed structure and formation energy", "method": {"name": "r²SCAN+rVV10", "program": "dft", "known_error": "On molecular and organic crystals with hydrogen in our tests, none with a Hubbard U, it put 14 formation energies 0.1 eV per atom below their measured enthalpies, and made volumes 5% too small, on average. Its competing phases and elements may have used any of our builds. Put on one zero, their energies agreed within 0.13 meV per atom in nine of ten, but about one magnetic run in fifty ended in another state."}, "notes": ["The values with spin–orbit coupling rest on a further run, with no atom moved. All the others leave it out.", "The hull is built from a list of measured and predicted phases of these elements, in the same method. Most of those were relaxed by a learned potential and then loosely by DFT, which in a few left the potential's cell as it was.", "The formation energy leaves out zero-point energy, which matters with so much hydrogen, and in our tests those of compounds rich in N–H bonds lay 0.06 to 0.19 eV per atom below their measured enthalpies.", "The cohesive energy is relative to free atoms, and not to free molecules.", "A label such as H1 counts that element's sites, in the structure's order.", "Our list of phases has no other structure of this formula, so none was compared.", "In a crystal of molecules, the gap in r²SCAN+rVV10 was typically 35 to 45% narrower than by G₀W₀ in our tests."], "structure": {"cell": {"a": 6.727, "b": 6.365, "c": 10.047, "beta": 96.15}, "sites": [["N", "2e", 0.0887, 0.25, 0.2091], ["H", "2e", 0.2215, 0.25, 0.1672], ["H", "2e", 0.9657, 0.25, 0.5305], ["H", "4f", 0.0114, 0.1178, 0.1743], ["H", "4f", 0.1573, 0.6108, 0.6065], ["H", "4f", 0.2169, 0.1112, 0.3858], ["Hg", "2e", 0.4357, 0.25, 0.8633], ["C", "2e", 0.1267, 0.25, 0.3585], ["C", "2e", 0.9328, 0.25, 0.4217], ["Br", "2e", 0.0341, 0.25, 0.8686], ["Br", "2e", 0.5164, 0.25, 0.6276], ["Br", "2e", 0.5647, 0.25, 0.1145]], "relaxed_in": "r²SCAN+rVV10", "before_relaxation": {"source": "a calculated one from the Materials Project", "space_group": "P2_1/m", "cell": {"a": 7.182, "b": 6.52, "c": 10.429, "beta": 97.59}, "sites": [["N", "2e", 0.1285, 0.25, 0.2167], ["H", "2e", 0.2611, 0.25, 0.1863], ["H", "2e", 0.9722, 0.25, 0.5149], ["H", "4f", 0.0584, 0.1204, 0.1775], ["H", "4f", 0.1295, 0.6136, 0.6244], ["H", "4f", 0.2276, 0.1141, 0.395], ["Hg", "2e", 0.4053, 0.25, 0.8635], ["C", "2e", 0.1445, 0.25, 0.362], ["C", "2e", 0.9532, 0.25, 0.4086], ["Br", "2e", 0.0356, 0.25, 0.8683], ["Br", "2e", 0.5308, 0.25, 0.6468], ["Br", "2e", 0.5656, 0.25, 0.1083]]}}, "values": {"formation_energy_eV_per_atom": -0.404, "energy_above_hull_meV_per_atom": 30, "cohesive_energy_eV_per_atom": 3.34, "band_gap_eV": 3.02, "gap_is_direct": false, "least_direct_gap_eV": 3.08, "density_g_per_cm3": 3.78, "volume_Å3_per_atom": 14.26, "magnetic_order": "none", "formation_energy_with_spin_orbit_eV_per_atom": -0.403, "band_gap_with_spin_orbit_eV": 2.98, "least_direct_gap_with_spin_orbit_eV": 3.01, "dimensions_of_bonding": 0, "is_polar": false, "nearest_neighbours_Å": {"N–H": 1.03, "H–C": 1.09, "H–Br": 2.39, "Hg–Br": 2.49}, "neighbours": {"N": "3 H at 1.03 Å and 1 C at 1.49 Å", "H1 and H3": "1 N at 1.03 Å, facing 1 Br at 2.39 to 2.42 Å (N–H···Br 155 to 168°)", "H2, H4 and H5": "1 C at 1.09 Å", "Hg": "5 Br (3 at 2.49 to 2.71 and 2 at 3.19 Å)", "C1": "2 H at 1.09 Å (108° apart), 1 N at 1.49 Å and 1 C at 1.51 Å (N–C–C 111°)", "C2": "3 H at 1.09 Å and 1 C at 1.51 Å", "Br1": "2 H at 2.39 Å (bonded to other atoms) and 1 Hg at 2.71 Å", "Br2": "1 Hg at 2.49 Å", "Br3": "1 H at 2.42 Å (bonded to another atom) and 3 Hg (1 at 2.58 and 2 at 3.19 Å)"}, "lowest_mixture_of_other_formulas": [{"formula": "NH4Br", "space_group": "P-43m", "share_of_atoms": 0.4, "formation_energy_eV_per_atom": -0.6, "structure_is_from": "the Materials Project"}, {"formula": "CH4", "space_group": "I-43m", "share_of_atoms": 0.333, "formation_energy_eV_per_atom": -0.258, "structure_is_from": "the Materials Project"}, {"formula": "HgBr2", "space_group": "Cmc2_1", "share_of_atoms": 0.2, "formation_energy_eV_per_atom": -0.542, "structure_is_from": "the Materials Project"}, {"formula": "C", "share_of_atoms": 0.067}], "energy_above_that_mixture_meV_per_atom": 30}, "notes_on_the_results": {"notes": ["DFT reaches this structure both by itself and after a learned potential has taken the relaxation's first steps. No distortion of lower symmetry was looked for, except any that an order of spins or orbitals brings, so the crystal may be unstable against one.", "Through its 5 Br, Hg shares edges with 2 Hg, and corners with 2 Hg (Hg–Br–Hg 172°). That count leaves out N and C.", "The strongest bonds, judged by their lengths, form separate C₂H₈N and HgBr₃ groups, and the shortest contact between those is H–Br at 2.39 Å. Between atoms other than H it is Hg–Br at 3.19 Å.", "The formation energy is relative to N₂ molecules, H₂ molecules, solid Hg, graphite and solid Br₂.", "No moments survive from a start with parallel spins.", "The band gap is indirect, from a point near k = (0, 0.4, 0.5) to Γ. The least direct gap lies at Γ. Here k is in the reciprocal axes of the conventional cell."]}, "run_times": {"relaxation_and_ground_state": ["r²SCAN+rVV10 single point, 3 runs (30 atoms): from 17 s to 23 s (both of those: 24 k-points, spin-polarised) on 4 vCPUs, summing to 57 s.", "r²SCAN+rVV10 relaxation (30 atoms, 24 k-points, 10 steps): 6 s on one H100 GPU.", "r²SCAN+rVV10 relaxation, 2 runs (30 atoms, 18 k-points): 20 s (8 steps) and 44 s (6 steps) on 4 vCPUs.", "r²SCAN+rVV10 relaxation (30 atoms, 90 k-points, 2 steps): 9 s on 16 vCPUs (AMD EPYC).", "r²SCAN+rVV10 single point with band energies (30 atoms, 24 k-points, bands at 61 k-points): 16 s on 16 vCPUs (Intel Xeon).", "r²SCAN+rVV10 single point with band energies (30 atoms, 24 k-points, bands at 20 k-points): 14 s on 4 vCPUs (Intel Xeon 6975P-C).", "r²SCAN+rVV10+SOC single point with band energies (30 atoms, 18 k-points, bands at 13 k-points): 9 s on 16 vCPUs (AMD EPYC).", "Together these used 18 vCPU-minutes and 6 s of an H100."]}}